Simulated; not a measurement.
{"formula": "NH4CsF2", "space_group": "Pnma", "property": "dielectric response", "method": {"name": "r²SCAN perturbation theory, at 0 K", "program": "dft"}, "notes": ["Harmonic stretches of bonds to H lie several per cent above the real ones.", "Any group that turns in the real crystal, and would add to the static permittivity, is held here in one orientation.", "The indices and the reflectance, at normal incidence, hold well below the gap and above the vibrations, and the polarisability is by Clausius and Mossotti's relation. A single permittivity is a mean over directions, and the single index and the reflectance follow from the mean electronic permittivity. The principal indices are listed lowest first, and the birefringence is their spread.", "Tensors have x along a and y in the plane of a and b, and a Born tensor is that of the atom at its site's listed position, with a row for each direction of the field. An element's sites are numbered in the structure's order.", "The listed frequencies are harmonic, at Γ and transverse, with each degenerate set given once. Stability away from Γ wasn't calculated.", "The remaining notes are on the crystal's structure and ground state.", "The gap in r²SCAN is typically 20 to 30% too narrow, by our tests."], "structure": {"cell": {"a": 7.189, "b": 4.139, "c": 13.622}, "sites": [["Cs", "4c", 0.1084, 0.25, 0.1444], ["N", "4c", 0.3574, 0.25, 0.8934], ["H", "4c", 0.2658, 0.25, 0.8331], ["H", "4c", 0.4895, 0.25, 0.8639], ["H", "8d", 0.1698, 0.545, 0.4361], ["F", "4c", 0.1365, 0.25, 0.7398], ["F", "4c", 0.2593, 0.25, 0.4984]], "relaxed_in": "r²SCAN", "starting_structure": "a calculated one from the Materials Project"}, "values": {"static_permittivity": 7.63, "electronic_permittivity": 2.13, "ionic_permittivity": 5.49, "refractive_index": 1.46, "principal_refractive_indices": [1.447, 1.466, 1.467], "birefringence": 0.02, "reflectance_below_the_gap": 0.035, "electronic_polarisability_Å3_per_formula_unit": 6.63, "static_permittivity_tensor": [[6.53, 0, 0], [0, 7.17, 0], [0, 0, 9.18]], "electronic_permittivity_tensor": [[2.09, 0, 0], [0, 2.15, 0], [0, 0, 2.15]], "born_charges_e": [{"site": "Cs", "mean": 1.28, "tensor": [[1.2, 0, 0.02], [0, 1.41, 0], [0, 0, 1.24]]}, {"site": "N", "mean": -0.93, "tensor": [[-0.8, 0, 0.03], [0, -0.91, 0], [0.05, 0, -1.08]]}, {"site": "H1", "mean": 0.59, "tensor": [[0.63, 0, 0.52], [0, 0.22, 0], [0.5, 0, 0.93]]}, {"site": "H2", "mean": 0.5, "tensor": [[0.7, 0, -0.32], [0, 0.19, 0], [-0.33, 0, 0.61]]}, {"site": "H3", "mean": 0.58, "tensor": [[0.33, -0.26, 0.16], [-0.28, 0.87, -0.45], [0.16, -0.45, 0.54]]}, {"site": "F1", "mean": -1.3, "tensor": [[-1.37, 0, -0.29], [0, -1.07, 0], [-0.18, 0, -1.46]]}, {"site": "F2", "mean": -1.3, "tensor": [[-1.02, 0, -0.12], [0, -1.57, 0], [-0.23, 0, -1.32]]}], "infrared_active_frequencies_cm-1": [43, 54, 82, 84, 86, 100, 107, 115, 124, 176, 180, 204, 262, 292, 292, 334, 365, 530, 544, 581, 659, 1422, 1427, 1519, 1580, 1588, 1742, 1791, 1791, 2829, 2854, 2871, 2999, 3023, 3248, 3250], "permittivity_that_each_adds": [0.41, 0.01, 0.59, 0.6, 0.18, 0.3, 0.81, 0.04, 0.39, 0.05, 0.4, 0.08, 0.64, 0.34, 0.34, 0.16, 0.01, 0.0, 0.0, 0.0, 0.0, 0.0, 0.01, 0.0, 0.01, 0.01, 0.0, 0.0, 0.0, 0.02, 0.03, 0.04, 0.01, 0.0, 0.01, 0.0], "other_optical_frequencies_cm-1": [32, 36, 40, 47, 53, 54, 58, 81, 81, 84, 86, 100, 100, 101, 107, 107, 115, 140, 177, 182, 214, 263, 263, 263, 300, 302, 309, 397, 528, 544, 578, 581, 585, 660, 662, 663, 1443, 1454, 1517, 1523, 1526, 1587, 1591, 1737, 1747, 1752, 1782, 1782, 2827, 2871, 2871, 2871, 2900, 2984, 2988, 3240, 3253], "highest_polar_longitudinal_frequency_cm-1": 3269}, "ground_state": {"method": "r²SCAN", "program": "dft", "energy_above_hull_meV_per_atom": 0, "magnetic_order": "none"}, "notes_on_the_results": {"notes": ["Of the 5.49 that the ions add to the mean permittivity, 0.81 comes from the vibration at 107 cm⁻¹ (kinetic energy 90% F), 0.64 from that at 262 cm⁻¹ (48% F, 40% N and 12% H) and 0.60 from that at 84 cm⁻¹ (67% F and 32% Cs). The lowest vibration that adds 0.1 or more is at 43 cm⁻¹ (67% Cs and 28% F), and adds 0.41. The polar vibrations' mean frequency, weighted by what each adds and taken over inverse squares, is 96 cm⁻¹.", "The lowest optical vibration's kinetic energy is 82% Cs and 12% F, and the highest one's 93% H.", "The structure's symmetry forbids piezoelectricity."], "on_the_method": {"known_error": "In our tests against measurements, in r²SCAN, electronic permittivities of main-group and closed-shell compounds were typically 4% too high (65 crystals), and static ones under 20 were 4% off (85, mostly measured at room temperature), but no tested crystal was molecular or hydrogen-bonded."}}, "run_times": {"this_property": ["r²SCAN DFPT Γ-point phonons, permittivity and Born charges with their ground state (32 atoms, 24 k-points, further k-points of its own for the field's response): 57 s on 16 vCPUs (AMD EPYC)."]}}